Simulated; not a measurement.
{"formula": "SrCaSiS4", "space_group": "Ama2", "property": "elastic stiffness", "method": {"name": "r²SCAN, from the stresses under small strains with the atoms relaxed, at 0 K", "program": "dft", "known_error": "In our tests of r²SCAN on semiconductors and insulators without moments, the bulk modulus was typically 6% from the measured one (167 crystals), and the shear modulus 4%, mostly too high (57)."}, "notes": ["The remaining notes are on the crystal's structure and ground state.", "The gap in r²SCAN is typically 20 to 30% too narrow, by our tests."], "caution": "Some of these results are doubtful; see the notes after them.", "values": {"bulk_modulus_GPa": null, "shear_modulus_GPa": null, "young_modulus_GPa": null, "poisson_ratio": null, "elastically_stable": null, "elastic_constants_GPa": null, "density_g_per_cm3": 2.76}, "structure": {"cell": {"a": 10.004, "b": 10.08, "c": 6.77}, "sites": [["Sr", "4a", 0, 0, 0], ["Ca", "4b", 0.25, 0.1879, 0.4531], ["Si", "4b", 0.25, 0.2774, 0.9777], ["S", "4b", 0.25, 0.093, 0.8228], ["S", "4b", 0.25, 0.4286, 0.7569], ["S", "8c", 0.0762, 0.2809, 0.1603]], "relaxed_in": "r²SCAN", "starting_structure": "a calculated one, made by putting other elements into a structure from the Materials Project or the Crystallography Open Database and relaxing it with the learned potential PET-OMat"}, "ground_state": {"method": "r²SCAN", "program": "dft", "energy_above_hull_meV_per_atom": 25, "magnetic_order": "none"}, "notes_on_the_results": {"notes": ["A strain of about 1% moves atoms by up to 0.34 Å, and that cell ends about 2 meV per atom below the relaxed crystal. So the crystal is unstable, or only a small barrier keeps it from a lower structure, and there are no reliable elastic constants. Atoms of the site Ca move furthest, one of them roughly along a, under the strain ε₃ = +1%, ε₆ = −1.5% (x along a and y in the plane of a and b).", "A linear fit to the stresses all the same gives, in GPa, C₁₁ = 51.0, C₁₂ = 21.8, C₁₃ = 30.8, C₂₂ = 65.9, C₂₃ = 21.3, C₃₃ = 93.3, C₄₄ = 23.7, C₅₅ = 12.7, C₆₆ = 3.1 (atoms relaxed under strains of about 1%, x along a and y in the plane of a and b). Hill's mean of those gives a bulk modulus of 38.6 GPa and a shear modulus of 13.1 GPa. These numbers may be far off, and don't count as results.", "That fit includes the lower structure's stress, so its numbers aren't this crystal's."]}, "run_times": {"this_property": ["r²SCAN relaxation in a fixed cell for the elastic constants, 6 runs (14 atoms, 48 k-points): from 16 s (4 steps) to 26 s (7 steps) on 16 vCPUs (AMD EPYC), summing to 1.9 min."]}}